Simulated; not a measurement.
{"formula": "MoIr5Ga4", "space_group": "P4/mmm", "property": "orbital make-up of the electronic states", "method": {"name": "r²SCAN, with Löwdin's projections of the states", "program": "our DFT code", "known_error": "In our tests on 61 crystals, our DFT code and VASP agreed within 0.05 eV on a centre and 1 point on a share nine times in ten, but another choice of orbitals often changes a share by 10 to 60% of itself, and typically moves a centre by 0.1 eV, or by 0.3 for an early metal's d and 0.7 for a metal's p."}, "notes": ["Our DFT code projects the states on free atoms' orbitals, made orthogonal by Löwdin's method, and our own script averages over energy, so counts and shares are approximate.", "A shell's centre is the mean energy of the middle 80% of its filled states, over all its element's atoms, and its marks are the means around their 10% and 90% points. Its count includes its share of the bonds, so a formally empty shell has one too.", "Energies are from the Fermi level, and states are counted down to −12 eV, or −17 for Mo 4d, Ga 4s and Ga 4p. A shell may have gaps between its marks, so its centre is a mean and needn't be a level. Weight in a distant band can pull a mark far out, and the centre too.", "Densities of states are of both spins, and are converged to about 5%, except beside narrow peaks and in dips. Those at the Fermi level are averaged over about 0.1 eV, so beside a steep edge they take in its tail.", "The rest of the states lies in shells that aren't named, such as most elements' outer s, or in no orbital, as between the atoms. Most metals' empty p shells aren't projected on, so their neighbours' counts and shares take in part of that weight.", "These states are calculated without spin–orbit coupling, which would split Ir 5d."], "structure": {"cell": {"a": 2.895, "c": 16.744}, "sites": [["Mo", "1a", 0, 0, 0], ["Ir", "1d", 0.5, 0.5, 0.5], ["Ir", "2h", 0.5, 0.5, 0.1099], ["Ir", "2h", 0.5, 0.5, 0.3044], ["Ga", "2g", 0, 0, 0.2082], ["Ga", "2g", 0, 0, 0.4026]], "relaxed_in": "r²SCAN", "starting_structure": "a calculated one from the Alexandria database"}, "values": {"filled_shells": {"Mo 4d": {"electrons_per_atom": 5.1, "centre_eV": -3.22, "lower_mark_eV": -5.8, "upper_mark_eV": -0.8}, "Ir 5d": {"electrons_per_atom": 8.0, "centre_eV": -3.43, "lower_mark_eV": -6.2, "upper_mark_eV": -1.3}, "Ga 4s": {"electrons_per_atom": 1.0, "centre_eV": -8.52, "lower_mark_eV": -11.3, "upper_mark_eV": -4.3}, "Ga 4p": {"electrons_per_atom": 2.2, "centre_eV": -5.37, "lower_mark_eV": -9.6, "upper_mark_eV": -1.8}}, "states_at_the_fermi_level_per_eV_per_atom": 0.33, "mean_states_per_eV_per_atom_in_ranges_from_the_fermi_level": {"−1.5 to 0 eV": 0.49, "−0.3 to 0 eV": 0.3, "0 to 0.3 eV": 0.41, "0 to 1.5 eV": 0.49}, "shares_at_the_fermi_level_percent": {"Ir 5d": 54, "Mo 4d": 21, "Ga 4p": 12, "Ga 4s": 5, "the rest": 8}, "states_at_the_fermi_level_per_eV_per_atom_of_its_element": {"Mo 4d": 0.71, "Ir 5d": 0.36, "Ga 4s": 0.042, "Ga 4p": 0.096}}, "ground_state": {"method": "r²SCAN", "program": "our DFT code", "energy_above_hull_meV_per_atom": 57, "magnetic_order": "none"}, "notes_on_the_results": {"notes": ["Within 1.5 eV of the Fermi level the density of states, per eV and atom and averaged over about 0.1 eV, is highest (0.97) at the lower end of that range. Within 1.5 eV of the Fermi level it is lowest (0.30) at −0.15 eV."]}, "run_times": {"this_property": ["Our DFT code, r²SCAN single point with density of states (10 atoms, 432 k-points, 2,116-point k-mesh for the density of states): 21 s on 16 vCPUs (AMD EPYC)."]}}